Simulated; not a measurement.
{"formula": "Tb3YS6", "space_group": "R-3", "property": "band gap", "method": {"name": "HSE06, without phonons or spin–orbit coupling", "program": "our DFT code", "known_error": "In our tests on six semiconductors with 4f electrons in the core, HSE06's gap was narrower than the measured one, mostly an edge of absorption, by 0.35 eV on average and by up to 0.6."}, "notes": ["Real 4f levels can lie within the gap, and absorb light below it.", "Coordinates of k are in the reciprocal axes of the conventional cell.", "The remaining notes are on the crystal's structure and ground state.", "Tb is calculated as trivalent, with its 4f electrons held in the core, so their moment and levels are left out. Its PAW file is pslibrary's, regenerated with an added f projector that was set by agreement with VASP."], "values": {"band_gap_eV": 3.58, "gap_type": "direct", "valence_top_at": "Γ", "conduction_bottom_at": "Γ", "least_direct_gap_eV": 3.58}, "structure": {"cell": {"a": 11.438, "c": 13.596}, "sites": [["Tb", "18f", 0.0495, 0.27, 0.2029], ["Y", "3a", 0, 0, 0], ["Y", "3b", 0, 0, 0.5], ["S", "18f", 0.0193, 0.2126, 0.3977], ["S", "18f", 0.0312, 0.1932, 0.8746]], "relaxed_in": "r²SCAN+rVV10", "starting_structure": "a calculated one from the Alexandria database"}, "ground_state": {"method": "r²SCAN+rVV10", "program": "our DFT code", "energy_above_hull_meV_per_atom": 55, "band_gap_eV": 2.97, "magnetic_order_without_4f_moments": "none"}, "notes_on_the_results": {"notes": ["The conduction bands are as low at a point near k = (0.28, −0.17, 0.11), to within 0.01 eV."]}, "run_times": {"this_property": ["Our DFT code, HSE06 single point with band energies (20 atoms, 3×3×3 k-mesh, bands at 4 k-points): 5.0 min on 16 vCPUs (Intel Xeon)."]}}